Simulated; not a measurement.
{"series": "the step H in the N vacancy → the vacancy + H on a nearby anion, in a cell of charge +2, at the N vacancy of GaN in a stack of SiO₂ on GaN(1-100), by its depth at interface 1, GaN(1-100) under SiO₂", "what_changes": "its depth, and with it the local bonds and strain, which differ from site to site", "about": "These values are gathered from the members' own records, and the series may have further members that aren't given here. A pair of members is compared in the methods that have both. The methods disagree on it if two put it in opposite orders, each by more than any stated margin, and it's otherwise too close to tell if one is within that margin. Signs are counted likewise. A percentage is null where the mean size is within the margin. Agreement between methods doesn't show that they're right.", "quantities": [{"quantity": "the barrier from the start, in eV", "methods_and_checks": ["Plane-wave PAW DFT, with waves that fade out about a cutoff of 510 eV and end at 561, the one k-point (¼, ¼, ¼) and 0.01 eV of Gaussian smearing. A learned potential proposed each route, and r²SCAN and HSE06 each relaxed its ends and its elastic band, unless a member's note says otherwise. The other hybrids are single points on HSE06's path, and the other functionals on r²SCAN's. Each member has its own lowest route, so the partner atoms can differ, as well as what the series changes. A route has a start and an end. Each is this route's own local minimum, with the reactants or the products side by side, and their lowest form can lie well under it. Against 10 measured activation energies of H₂'s reaction with dangling bonds and of the H's loss, with zero-point terms, HSE06 was 0.35 eV off on average (16% of their size). That missed our marks, but beat predicting no change between like cases. The others' mean misses were: HISS 0.36 eV (17%), r²SCAN 0.39 eV (18%). At the Si and Ge of a channel, its barriers counted from H₂ in the gas were on average 0.33 eV too low (21%), and its energies to free an H atom 0.48 eV too high (18%). Some of the measured barriers count from H₂ dissolved in the oxide, which could move that first error by 0.1 eV (6%) either way. Those are all in Si, SiGe, SiC or SiO₂, and no other material's, passivant's or step's energy was checked."], "members": [{"member": "at a depth of 0.5 Å (N148, which was bonded to three Ga and one Si)", "HSE06": 2.35, "HISS": 2.62, "r²SCAN": 2.25}, {"member": "at a depth of 1.7 Å (N130, which was bonded to four Ga)", "note": "In r²SCAN an atom over 5 Å away moves by over 0.4 Å between the ends, so the energies may include a change in the stack itself.", "HSE06": 1.71, "HISS": 1.96, "r²SCAN": 1.7}, {"member": "at a depth of 3.3 Å (N119, which was bonded to four Ga)", "note": "The two paths differ in whether Ga117–H270 changes, so some of the functionals' spread may come from that.", "HSE06": 2.03, "HISS": 2.31, "r²SCAN": 1.99}, {"member": "at a depth of 6.2 Å (N87, which was bonded to four Ga)", "note": "In HSE06 and r²SCAN the top still has the start's bonds unstretched. They change between other images, where a top of their own wasn't climbed, and could be higher.", "HSE06": 2.24, "HISS": 2.51, "r²SCAN": 2.18}], "agreement": {"margin": 0.05, "all methods": {"on_each_member's_sign": {"agree": 4, "disagree": 0}, "on_each_pair's_order": {"agree": 6, "disagree": 0}}, "HISS against HSE06": {"on_each_member's_sign": {"agree": 4, "disagree": 0}, "on_each_pair's_order": {"agree": 6, "disagree": 0}, "mean_difference": 0.267, "mean_absolute_difference_as_percent_of_the_mean_size": 12.8, "mean_absolute_difference_in_changes_between_members_as_percent_of_their_mean_size": 4.2}, "r²SCAN against HSE06": {"on_each_member's_sign": {"agree": 4, "disagree": 0}, "on_each_pair's_order": {"agree": 6, "disagree": 0}, "mean_difference": -0.0525, "mean_absolute_difference_as_percent_of_the_mean_size": 2.5, "mean_absolute_difference_in_changes_between_members_as_percent_of_their_mean_size": 13.6}}}, {"quantity": "the reverse barrier, in eV", "methods_and_checks": ["Plane-wave PAW DFT, with waves that fade out about a cutoff of 510 eV and end at 561, the one k-point (¼, ¼, ¼) and 0.01 eV of Gaussian smearing. A learned potential proposed each route, and r²SCAN and HSE06 each relaxed its ends and its elastic band, unless a member's note says otherwise. The other hybrids are single points on HSE06's path, and the other functionals on r²SCAN's. Each member has its own lowest route, so the partner atoms can differ, as well as what the series changes. A route has a start and an end. Each is this route's own local minimum, with the reactants or the products side by side, and their lowest form can lie well under it. Against 10 measured activation energies of H₂'s reaction with dangling bonds and of the H's loss, with zero-point terms, HSE06 was 0.35 eV off on average (16% of their size). That missed our marks, but beat predicting no change between like cases. The others' mean misses were: HISS 0.36 eV (17%), r²SCAN 0.39 eV (18%). At the Si and Ge of a channel, its barriers counted from H₂ in the gas were on average 0.33 eV too low (21%), and its energies to free an H atom 0.48 eV too high (18%). Some of the measured barriers count from H₂ dissolved in the oxide, which could move that first error by 0.1 eV (6%) either way. Those are all in Si, SiGe, SiC or SiO₂, and no other material's, passivant's or step's energy was checked."], "members": [{"member": "at a depth of 0.5 Å (N148, which was bonded to three Ga and one Si)", "HSE06": 3.07, "HISS": 3.27, "r²SCAN": 2.93}, {"member": "at a depth of 1.7 Å (N130, which was bonded to four Ga)", "note": "In r²SCAN an atom over 5 Å away moves by over 0.4 Å between the ends, so the energies may include a change in the stack itself.", "HSE06": 1.71, "HISS": 1.85, "r²SCAN": 1.61}, {"member": "at a depth of 3.3 Å (N119, which was bonded to four Ga)", "note": "The two paths differ in whether Ga117–H270 changes, so some of the functionals' spread may come from that.", "HSE06": 1.2, "HISS": 1.29, "r²SCAN": 1.11}, {"member": "at a depth of 6.2 Å (N87, which was bonded to four Ga)", "note": "In HSE06 and r²SCAN the top still has the start's bonds unstretched. They change between other images, where a top of their own wasn't climbed, and could be higher.", "HSE06": 1.07, "HISS": 1.19, "r²SCAN": 0.99}], "agreement": {"margin": 0.05, "all methods": {"on_each_member's_sign": {"agree": 4, "disagree": 0}, "on_each_pair's_order": {"agree": 6, "disagree": 0}}, "HISS against HSE06": {"on_each_member's_sign": {"agree": 4, "disagree": 0}, "on_each_pair's_order": {"agree": 6, "disagree": 0}, "mean_difference": 0.138, "mean_absolute_difference_as_percent_of_the_mean_size": 7.8, "mean_absolute_difference_in_changes_between_members_as_percent_of_their_mean_size": 5.4}, "r²SCAN against HSE06": {"on_each_member's_sign": {"agree": 4, "disagree": 0}, "on_each_pair's_order": {"agree": 6, "disagree": 0}, "mean_difference": -0.102, "mean_absolute_difference_as_percent_of_the_mean_size": 5.8, "mean_absolute_difference_in_changes_between_members_as_percent_of_their_mean_size": 2.9}}}, {"quantity": "the reaction energy, in eV", "methods_and_checks": ["Plane-wave PAW DFT, with waves that fade out about a cutoff of 510 eV and end at 561, the one k-point (¼, ¼, ¼) and 0.01 eV of Gaussian smearing. A learned potential proposed each route, and r²SCAN and HSE06 each relaxed its ends and its elastic band, unless a member's note says otherwise. The other hybrids are single points on HSE06's path, and the other functionals on r²SCAN's. Each member has its own lowest route, so the partner atoms can differ, as well as what the series changes. A route has a start and an end. Each is this route's own local minimum, with the reactants or the products side by side, and their lowest form can lie well under it. Against 10 measured activation energies of H₂'s reaction with dangling bonds and of the H's loss, with zero-point terms, HSE06 was 0.35 eV off on average (16% of their size). That missed our marks, but beat predicting no change between like cases. The others' mean misses were: HISS 0.36 eV (17%), r²SCAN 0.39 eV (18%). At the Si and Ge of a channel, its barriers counted from H₂ in the gas were on average 0.33 eV too low (21%), and its energies to free an H atom 0.48 eV too high (18%). Some of the measured barriers count from H₂ dissolved in the oxide, which could move that first error by 0.1 eV (6%) either way. Those are all in Si, SiGe, SiC or SiO₂, and no other material's, passivant's or step's energy was checked."], "members": [{"member": "at a depth of 0.5 Å (N148, which was bonded to three Ga and one Si)", "HSE06": -0.72, "HISS": -0.65, "r²SCAN": -0.68}, {"member": "at a depth of 1.7 Å (N130, which was bonded to four Ga)", "note": "In r²SCAN an atom over 5 Å away moves by over 0.4 Å between the ends, so the energies may include a change in the stack itself.", "HSE06": -0.01, "HISS": 0.11, "r²SCAN": 0.09}, {"member": "at a depth of 3.3 Å (N119, which was bonded to four Ga)", "note": "The two paths differ in whether Ga117–H270 changes, so some of the functionals' spread may come from that.", "HSE06": 0.84, "HISS": 1.02, "r²SCAN": 0.88}, {"member": "at a depth of 6.2 Å (N87, which was bonded to four Ga)", "note": "In HSE06 and r²SCAN the top still has the start's bonds unstretched. They change between other images, where a top of their own wasn't climbed, and could be higher.", "HSE06": 1.17, "HISS": 1.33, "r²SCAN": 1.19}], "agreement": {"margin": 0.05, "all methods": {"on_each_member's_sign": {"agree": 3, "disagree": 0, "too_close_to_tell": 1}, "on_each_pair's_order": {"agree": 6, "disagree": 0}}, "HISS against HSE06": {"on_each_member's_sign": {"agree": 3, "disagree": 0, "too_close_to_tell": 1}, "on_each_pair's_order": {"agree": 6, "disagree": 0}, "mean_difference": 0.133, "mean_absolute_difference_as_percent_of_the_mean_size": 19.3, "mean_absolute_difference_in_changes_between_members_as_percent_of_their_mean_size": 5.7}, "r²SCAN against HSE06": {"on_each_member's_sign": {"agree": 3, "disagree": 0, "too_close_to_tell": 1}, "on_each_pair's_order": {"agree": 6, "disagree": 0}, "mean_difference": 0.05, "mean_absolute_difference_as_percent_of_the_mean_size": 7.3, "mean_absolute_difference_in_changes_between_members_as_percent_of_their_mean_size": 3.7}}}]}